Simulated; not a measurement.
{"formula": "Hf2GaC", "space_group": "P6_3/mmc", "property": "phonon-limited electrical resistivity", "method": {"name": "Harmonic phonons and their coupling to the electrons by linear response in r²SCAN, without spin–orbit coupling, and then the Boltzmann equation, whose result our own script scales to the converged plasma energy", "program": "dft", "known_error": "In our tests it gave 0.35 to 1.6 times the measured resistivities of 37 compounds, and typically 0.85 times."}, "notes": ["The mesh of phonons stands for a supercell 13 Å wide. The electrons' smearing of 0.4 eV, with which the phonons were calculated, can hide a weak charge-density wave. For the sums over the Fermi surface, the phonons and their coupling were interpolated onto a much denser mesh.", "The resistivity that is given without an axis is the inverse of the conductivity's mean over directions, the mean free path is a mean too, and the plasma energy a root mean square.", "The wire is a square one along the best of three directions at right angles, whose walls scatter every electron diffusely. Wires in other directions may differ: in our two tests on cubic metals, they gave up to 7% more in NiAl, and about twice as much in ReO₃.", "In our tests on 20 superconductors, λ in r²SCAN was typically 1.5 times the value inferred from experiment."], "values": {"resistivity_300K_microohm_cm": 19, "resistivity_by_axis_300K_microohm_cm": {"a": 14, "c": 74}, "resistivity_rise_300K_percent_per_K": 0.37, "resistivity_77K_microohm_cm": 3.4, "resistivity_of_8nm_wire_along_best_of_three_axes_300K_microohm_cm": 25, "current_weighted_mean_free_path_300K_nm": 9.8, "drude_lifetime_300K_fs": 14, "electronic_thermal_conductivity_by_wiedemann_franz_300K_W_per_m_K": 38, "plasma_energy_eV": 4.3, "plasma_energy_by_axis_eV": {"a": 5.0, "c": 2.1}, "root_mean_square_fermi_speed_1e6_m_per_s": 0.66, "states_of_both_spins_at_fermi_level_per_eV_per_atom": 0.26, "electron_phonon_coupling_lambda": 0.29, "transport_electron_phonon_coupling": 0.34, "phonon_energy_below_which_half_of_the_transport_coupling_lies_meV": 15, "phonon_energy_below_which_half_of_the_resistivity_at_77K_lies_meV": 10}, "structure": {"cell": {"a": 3.279, "c": 13.929}, "sites": [["Hf", "4f", "1/3", "2/3", 0.5894], ["Ga", "2c", "1/3", "2/3", 0.25], ["C", "2a", 0, 0, 0]], "relaxed_in": "r²SCAN", "starting_structure": "a calculated one, made by putting other elements into a structure from the Materials Project or the Crystallography Open Database and relaxing it with the learned potential PET-OMat"}, "ground_state": {"method": "r²SCAN", "program": "dft", "energy_above_hull_meV_per_atom": 20, "magnetic_order": "none"}, "notes_on_the_results": {"notes": ["In μΩ cm, the resistivity is 1207 times the transport coupling, λ_tr, over the square of the plasma energy in eV, times 0.93 for how fully 300 K excites the phonons, and times 0.92 for the rest: the current favours the states that scatter least, and the bands change within kT of the Fermi level. The rise with temperature and the value at 77 K are by Ziman's formula, which at 77 K lay 10 to 80% above the full Boltzmann equation in our tests.", "The mean free path isn't scaled to the converged plasma energy, and its convergence with the mesh for the Fermi surface wasn't checked. With an eighth of the points on the mesh for the Fermi surface, the resistivity comes out within 1%, and changes by up to 3% along single directions, and the wire's differs by under 1%. The full mesh's density of states is within 3% of the converged one. The phonons' own mesh wasn't refined. At q = (0, 0, 0.5) and q = (0.5, 0, 0.5) in the reciprocal axes of the cell that is given, where a distortion would double the primitive cell, the phonons are merely interpolated, so an instability there could be missed."]}, "run_times": {"this_property": ["r²SCAN single point, 2 runs (8 atoms): 6 s (98 k-points) and 19 s (900 k-points) on 4 vCPUs (Intel Xeon 6975P-C).", "r²SCAN relaxation (8 atoms, 363 k-points, 3 steps): 6 s on 4 vCPUs (AMD EPYC).", "r²SCAN DFPT electron–phonon coupling with its ground state, Boltzmann resistivity and Eliashberg equations (8 atoms, 432 k-points, 16-point q-mesh, 8,192-point fine k- and q-mesh): 9.7 min on 60 vCPUs (AMD EPYC).", "Together these used 9.7 vCPU-hours."]}}